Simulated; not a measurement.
{"step": "cyclo[CH2CH2CH2CH2CH2]* → cyclo[CH2CH2CH2CH2CH]* + H*", "face": "Ni(111)", "about": "Part of a network of reactions for the thermal atomic layer deposition of Ni on itself. The slab was cut from the crystal at rev-vdW-DF2's lattice (a = 3.497 Å), and is 6.1 Å thick, with its lowest 50% of atoms held. It's a magnet in rev-vdW-DF2, with up to 0.7 μB on an atom, and the learned potentials that proposed its structures take no spin. In rev-vdW-DF2's tests of this slab with Cl, CO and an adatom, a finer k-mesh than the energies' moved an energy of adsorption by up to 0.01 eV (0.8%), a wider cell (where the site was the same) by 0.007 eV (0.4%), and more held layers by 0.01 eV (0.6%), where the percentages are of those energies' mean size. r²SCAN+rVV10 makes the clean slab a stronger magnet than rev-vdW-DF2 does (0.81 μB an atom against 0.65), and can stand apart on it: counted from CH₄ and H₂, it puts a C atom 0.48 eV higher, against at most 0.13 on the pure metals without spin.", "method": "Plane-wave PAW DFT in our DFT code. rev-vdW-DF2 made the structures and vibrations, from starts that learned potentials proposed, and r²SCAN+rVV10, optB88-vdW and RPBE are single points on those structures. optB88-vdW is close kin to rev-vdW-DF2, so their agreement shows little, and RPBE has no dispersion, so it binds large fragments too weakly. A star marks what is adsorbed. Each fragment is alone in its cell on a clean face, where a film that grows is crowded and rough. Energies are electronic, with no zero-point energy unless they say so. The slab is Ni64, with its lowest 32 atoms held, in a cell of 0.85 nm² by 25 Å, with a dipole correction. Its k-mesh is 2×2 shifted for structures and 3×3 shifted for energies, which are extrapolated from a Gaussian smearing of 0.2 eV. Each energy had a search for lower electronic states. rev-vdW-DF2's also tested for a magnet, and the other methods have spin only where it found one. Wavenumbers are with the slab held still, so by the reduced mass the stretch of a bond to one of its atoms is too low, by up to about half where that atom is much the lighter. Reactants and products are each at their lowest found, and apart, from runs that aren't among those timed here. Free molecules and solids were relaxed in rev-vdW-DF2 too, in cells and meshes of their own, and each method has one cutoff for them and the slab. Atoms count as bonded within 1.22 times the sum of their covalent radii plus 0.1 Å, and hollows of different stacking aren't told apart.", "search": "The learned potential PET-MAD began 18 scans and 40 guesses with the bonds half made, and refined the lowest, which it also tried at 24 other places. Another learned potential climbed from 32 copies of the lowest tops. DFT tried 4 of the lowest paths, and a lower one may exist. Moves between sites and conformers are taken to be faster than the step. One calculator jumped between all these structures, which is the likely cause of any warning on its trajectory's energy.", "known_errors": ["Against 15 barriers of small molecules on Ru, Rh, Ir and NiAl, derived from measurements (three are those of functionals that match molecular beams, one of them RPBE), the mean absolute error was 0.41 eV (46% of the mean size) in rev-vdW-DF2, 0.50 (55%) in r²SCAN+rVV10, 0.35 (39%) in optB88-vdW and 0.16 (18%) in RPBE. On average rev-vdW-DF2 put the 7 from the gas 0.56 eV (77%) too low, the 5 splittings on the surface 0.29 eV (31%) too low and the 3 recombinations 0.28 eV (22%) too high. In rev-vdW-DF2, 29 differences between them of over 0.2 eV (0.87 on average) were 58% off, and 86% had the right sign. So rev-vdW-DF2 missed our pass mark (0.2 eV and 25%, with differences under 50% off and 85% right in sign). RPBE met it. Trends between faces are barely tested. No measured case had a halogen, a precursor or a large ligand, or was on Mo or a silicide.", "A random 162 steps were searched again on PET-MAD alone, about three times as hard and from another seed. In rev-vdW-DF2 its top was over 0.1 eV lower (about 14% of a typical barrier) in 24, and that much higher in 11. Only 10 of the lower ones were converged saddles that lead to the products, and those were at most 0.5 eV lower.", "As a test of the program alone, VASP made r²SCAN+rVV10 single points on the same structures for 1099 steps of smaller fragments without spin. Its barriers differed from our DFT code's by a mean 0.004 eV (0.6% of their mean size), and by at most 0.03."], "outcome": "The top is a saddle that was converged on DFT's forces, with a negative curvature along its mode. DFT relaxations from its two sides gave the structures before and after it. Those could stop at 0.05 eV/Å, so either may be a shelf and no true minimum.", "top_above_the_reactants_eV": {"rev-vdW-DF2": 0.72, "r²SCAN+rVV10": 0.84, "optB88-vdW": 0.82, "RPBE": 1.03, "range": "0.31 eV, 36% of their mean size (0.12 eV without RPBE)"}, "top_above_the_free_molecule_eV": {"rev-vdW-DF2": 0.2, "r²SCAN+rVV10": 0.2, "optB88-vdW": 0.19, "RPBE": 1.35, "range": "1.16 eV, 239% of their mean size (0.01 eV without RPBE)", "signs": "agree"}, "reaction_energy_eV": {"rev-vdW-DF2": 0.15, "r²SCAN+rVV10": 0.07, "optB88-vdW": 0.37, "RPBE": 0.77, "range": "0.70 eV, 206% of their mean size (0.30 eV without RPBE)", "signs": "agree"}, "rates": {"about": "By transition-state theory, at kT/h over the highest in free energy of the top and the two sides, with no tunnelling, diffusion or count of equivalent paths. Where two fragments meet, a constant is per site, and is to be multiplied by both coverages. The adsorbate's atoms vibrate harmonically on a rigid slab, with imaginary modes and those under 50 cm⁻¹ raised to that, which understates the entropy of what is loosely bound.", "°C": [200, 300, 400], "forward": {"rev-vdW-DF2_zero_point_change_to_the_top_eV": -0.15, "rev-vdW-DF2_prefactor_over_the_top_at_300_°C_per_s": "8.9e+11", "log10_rate_constant_per_s": {"rev-vdW-DF2": [5.8, 6.9, 7.7], "r²SCAN+rVV10": [4.5, 5.9, 6.8], "optB88-vdW": [4.8, 6.1, 7.0], "RPBE": [2.5, 4.2, 5.4], "range": [3.3, 2.7, 2.3], "range_without_RPBE": [1.3, 1.0, 0.9]}}, "backward": {"rev-vdW-DF2_zero_point_change_to_the_top_eV": 0.03, "rev-vdW-DF2_prefactor_over_the_top_at_300_°C_per_s": "4.0e+13", "log10_rate_constant_per_s": {"rev-vdW-DF2": [7.1, 8.3, 9.2], "r²SCAN+rVV10": [5.1, 6.6, 7.7], "optB88-vdW": [8.4, 9.4, 10.1], "RPBE": [10.5, 11.1, 11.5], "range": [5.4, 4.5, 3.8], "range_without_RPBE": [3.3, 2.8, 2.4]}}, "from_the_gas": {"about": "Of an ideal gas that is trapped at every collision, and then either leaves or takes this step, on 15 sites a nm².", "collisions_per_site_and_s_at_10_Pa": [9600.0, 8800.0, 8100.0], "log10_chance_per_collision": {"rev-vdW-DF2": [-4.6, -4.4, -4.2], "r²SCAN+rVV10": [-4.6, -4.4, -4.1], "optB88-vdW": [-4.5, -4.3, -4.1], "RPBE": [-16.8, -14.5, -12.8], "range": [12.3, 10.2, 8.7], "range_without_RPBE": [0.1, 0.1, 0.1]}}}, "in_rev-vdW-DF2": {"apart": {"cyclo[CH2CH2CH2CH2CH2]*": "no bond to the slab", "cyclo[CH2CH2CH2CH2CH]*": "C to 3 Ni; C to 1 Ni", "H*": "H to 3 Ni"}, "along_the_path": {"before": {"eV_against_the_top_on_the_structures_mesh": -0.72, "parting_C10–H12_Å": 1.12, "bonded": "no bond to the slab"}, "top": {"eV_against_the_top_on_the_structures_mesh": 0.0, "parting_C10–H12_Å": 1.63, "bonded": "C to 1 Ni; H to 1 Ni"}, "after": {"eV_against_the_top_on_the_structures_mesh": -0.35, "parting_C10–H12_Å": 2.49, "bonded": "C to 1 Ni; H to 3 Ni"}}, "at_the_top": {"bonds_to_the_slab_Å": {"C10–Ni(s)": [2.13], "H12–Ni(s)": [1.56]}, "own_bonds_Å": {"C1–C4": 1.55, "C4–C7": 1.54, "C7–C10": 1.52, "C1–C13": 1.54, "C10–C13": 1.52}, "bader_charge_e": -0.1, "bader_charges_e": {"C1": 0.02, "C4": 0.03, "C7": 0.03, "C10": -0.13, "C13": 0.03}, "work_function_eV": {"clean": 5.33, "with_it": 4.47}, "d_band_centre_of_the_bonded_atoms_when_clean_eV": -1.46, "moment_of_the_cell_μB": {"clean": 41.45, "with_it": 40.79}, "largest_move_of_a_slab_atom_Å": 0.2, "wavenumbers_cm-1": "805i 43 68 75 106 129 174 210 376 558 606 633 753 785 856 870 875 896 962 981 1027 1030 1126 1134 1169 1170 1232 1250 1256 1291 1293 1398 1416 1428 1446 1608 2877 2881 2897 2907 2925 2928 2950 2983 3000", "structure_Å": "C1 0.00 0.00 3.41; H2 -0.56 -0.22 4.34; H3 -0.44 -0.63 2.62; C4 1.52 -0.29 3.54; H5 1.81 -1.11 2.87; H6 1.80 -0.60 4.56; C7 2.24 1.01 3.13; H8 3.19 0.84 2.59; H9 2.48 1.62 4.02; C10 1.21 1.79 2.32; H11 1.43 2.87 2.22; H12 1.13 0.67 1.14; C13 -0.11 1.48 3.01; H14 -1.01 1.70 2.40; H15 -0.18 2.13 3.90; Ni(s) 1.22 1.91 0.20"}}, "notes": ["In RPBE the reactant lies above the free molecule at this structure, so that method's rates here mean little.", "No barrier was sought between the gas and its adsorbed state."], "run_times": ["a search for a fragment's poses with the learned potential PET-MAD (79 atoms): 759 s on 16 vCPUs (AMD EPYC).", "a search for a step's saddles with the learned potential PET-MAD (79 atoms): 408 s on 16 vCPUs (Intel Xeon).", "rev-vdW-DF2 search for a saddle and its ends in our DFT code, with the learned potential PET-MAD choosing the steps, 2 runs (79 atoms): 585 to 1,204 s each on 16 vCPUs (AMD EPYC).", "rev-vdW-DF2 relaxation of a slab in our DFT code (64 atoms): 78 s on 16 vCPUs (AMD EPYC).", "rev-vdW-DF2 single point on a slab in our DFT code, with a search for lower electronic states, 3 runs (64 to 79 atoms): 123 to 237 s each on 16 vCPUs (AMD EPYC).", "r²SCAN+rVV10 single point on a slab in our DFT code, with a search for lower electronic states, 2 runs (64 to 79 atoms): 859 to 2,086 s each on 16 vCPUs (AMD EPYC, Intel Xeon).", "optB88-vdW single point on a slab in our DFT code, with a search for lower electronic states, 2 runs (64 to 79 atoms): 463 to 706 s each on 16 vCPUs (Intel Xeon).", "RPBE single point on a slab in our DFT code, with a search for lower electronic states, 2 runs (64 to 79 atoms): 155 to 187 s each on 16 vCPUs (AMD EPYC, Intel Xeon).", "searches for saddles and their ends with a learned potential, and not DFT (79 atoms): 8 s on one shared H100.", "rev-vdW-DF2 force constants of an adsorbate by finite differences in our DFT code, 3 runs (79 atoms): 661 to 1,102 s each on 16 vCPUs (AMD EPYC, Intel Xeon)."]}